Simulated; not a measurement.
{"step": "Cu(P(CH3)3)(acac)* → Cu(acac)* + P(CH3)3*", "covered_by": "Al*, 29 in the cell, or 15.9 a nm²", "abbreviations": {"acac": "acetylacetonate, C5H7O2"}, "face": "θ-CuAl₂(001)", "about": "Part of a network of reactions for the thermal atomic layer deposition of CuAl2 on itself. The slab was cut from the crystal at rev-vdW-DF2's lattice (a = 6.044, c = 4.870 Å), and is 7.1 Å thick, with its lowest 55% of atoms held and Al outermost. In rev-vdW-DF2 it had the lowest surface energy of 29 endings of 9 low-index faces that aren't polar, each in its smallest cell, at chemical potentials midway between those of the film's equilibria with its two neighbouring solids. In rev-vdW-DF2's tests of this slab with Cl, CO and an adatom, a finer k-mesh than the energies' moved an energy of adsorption by up to 0.07 eV (5.8%), a wider cell (where the site was the same) by 0.02 eV (1.8%), and more held layers by 0.10 eV (8.0%), where the percentages are of those energies' mean size. The film is taken to be this form of the crystal, though it may grow in another, or be amorphous.", "method": "Plane-wave PAW DFT in our DFT code. rev-vdW-DF2 made the structures and vibrations, from starts that learned potentials proposed, and r²SCAN+rVV10, optB88-vdW and RPBE are single points on those structures. optB88-vdW is close kin to rev-vdW-DF2, so their agreement shows little. RPBE has no dispersion, so it binds large fragments too weakly, to the slab and to each other. A star marks what is adsorbed. Energies are electronic, with no zero-point energy unless they say so. PET-MAD ran with D3 dispersion. The slab is Al80Cu30, with its lowest 60 atoms held, in a cell of 1.83 nm² by 30 Å, with a dipole correction. Its k-mesh is 2×2 shifted for structures and 3×3 for energies, which are extrapolated from a Gaussian smearing of 0.2 eV. Each energy had a search for lower electronic states. rev-vdW-DF2's also tested for a magnet, and the other methods have spin only where it found one. In a bond or a structure the slab's atoms are marked (s) and the layer's (l), and z is from the slab's highest atom under the layer alone. Atoms count as bonded within 1.22 times the sum of their covalent radii plus 0.1 Å, and hollows of different stacking aren't told apart. Wavenumbers are with the slab held still, so by the reduced mass the stretch of a bond to one of its atoms is too low, by up to about half where that atom is much the lighter. The layer is held still too, so the stretch of a heavy atom's bond to one of its light atoms can be several times too low. The layer serves as the surface. Its atoms stay near their places in the lowest arrangement found in which all touch the slab, and none of the slab's moves by over about 1.8 Å. Each energy is taken against that layer alone. Whatever the equation names is added to the whole layer. Whether such a layer would form, or last at a process's temperature, isn't tested here. Each reactant and product is at its lowest found, in a cell of its own with the whole layer.", "the_layer_alone_in_rev-vdW-DF2": {"copies_by_their_bonds": {"Al to 4 Al and 1 Cu": 9, "Al to 2 Al": 7, "Al to 1 Al": 7, "no bond to the slab": 3, "Al to 3 Al": 2, "Al to 3 Al and 1 Cu": 1}, "contacts_of_bonding_length_between_copies": {"Al–Al": 73}}, "search": "The learned potential PET-MAD began 18 scans and 40 guesses with the bonds half made, and refined the lowest. DFT tried 3 of its lowest paths, and a lower one may exist. Moves between sites are taken to be faster than the step.", "known_errors": ["Against 15 barriers of small molecules on Ru, Rh, Ir and NiAl, derived from measurements (three are those of functionals that match molecular beams, one of them RPBE), the mean absolute error was 0.41 eV (46% of the mean size) in rev-vdW-DF2, 0.50 (55%) in r²SCAN+rVV10, 0.35 (39%) in optB88-vdW and 0.16 (18%) in RPBE. On average rev-vdW-DF2 put the 7 from the gas 0.56 eV (77%) too low, the 5 splittings on the surface 0.29 eV (31%) too low and the 3 recombinations 0.28 eV (22%) too high. In rev-vdW-DF2, 29 differences between them of over 0.2 eV (0.87 on average) were 58% off, and 86% had the right sign. So rev-vdW-DF2 missed our pass mark (0.2 eV and 25%, with differences under 50% off and 85% right in sign). RPBE met it. Trends between faces are barely tested. No measured case had a halogen, a precursor or a large ligand, or was on Mo or a silicide.", "In all 26 whole reactions that were checked against tabulated enthalpies (of metal halides, carbonyls and RuO₄), all four methods put the way from the gaseous precursor to the film too far uphill, by a mean 1.6 to 1.9 eV a molecule (47% to 57% of the mean size). Their spread doesn't show this error, and how it's shared among the steps is unknown.", "That check is of clean faces. Among spectators only two values were checked, water's binding among O on Ru and CO's barrier to burning among O on Rh (with 0.44 of a layer, against the measured 0.5), and the mean absolute error was 0.18 eV (20% of the mean size) in rev-vdW-DF2, 0.33 (37%) in r²SCAN+rVV10, 0.18 (21%) in optB88-vdW and 0.27 (30%) in RPBE. These are too few for a pass.", "A lower arrangement may exist. A fragment that is no step's reactant has seldom had such a start.", "Of 161 random states and tops on covered faces, a search twice as long from another seed found one lower by over 0.1 eV for 29 (18%), by 1.12 eV at most, and only a higher one for 25. It found one for 1 of the 2 that had none.", "In 14 random cases with no spin in the narrower cells, VASP's r²SCAN+rVV10 gave the saddles' heights over their two ends within 0.008 eV of this program's on average (1.0% of their mean size), and 0.04 eV at worst."], "outcome": "The top is a saddle that was converged on DFT's forces, with a negative curvature along its mode. DFT relaxations from its two sides gave the structures before and after it. Those could stop at 0.05 eV/Å, so either may be a shelf and no true minimum.", "top_above_the_reactants_eV": {"covered": {"rev-vdW-DF2": 0.38, "r²SCAN+rVV10": 0.53, "optB88-vdW": 0.38, "RPBE": -0.07, "range": "0.60 eV, 176% of their mean size (0.15 eV without RPBE)"}, "clean": {"rev-vdW-DF2": 0.67, "r²SCAN+rVV10": 0.85, "optB88-vdW": 0.61, "RPBE": 0.79}}, "top_above_the_free_molecule_eV": {"covered": {"rev-vdW-DF2": -2.43, "r²SCAN+rVV10": -2.71, "optB88-vdW": -2.59, "RPBE": -0.82, "range": "1.89 eV, 88% of their mean size (0.28 eV without RPBE)", "signs": "agree"}, "clean": {"rev-vdW-DF2": -3.05, "r²SCAN+rVV10": -3.12, "optB88-vdW": -3.38, "RPBE": -0.97}}, "rise_of_the_top_from_the_clean_face_eV": {"rev-vdW-DF2": 0.63, "r²SCAN+rVV10": 0.41, "optB88-vdW": 0.79, "RPBE": 0.16, "range": "0.63 eV, 127% of their mean size (0.38 eV without RPBE)", "signs": "agree"}, "rates": {"about": "By transition-state theory, at kT/h over the highest in free energy of the top and the two sides, with no tunnelling, diffusion or count of equivalent paths. Where two fragments meet, a constant is per site, and is to be multiplied by both coverages. The adsorbate's atoms vibrate harmonically on a rigid slab, with imaginary modes and those under 50 cm⁻¹ raised to that, which understates the entropy of what is loosely bound. They leave out the layer's own vibrations and the entropy of its arrangements. The products apart have no energy here, so no rise to them is counted.", "°C": [200, 300, 400], "forward": {"rev-vdW-DF2_zero_point_change_to_the_top_eV": 0.01, "rev-vdW-DF2_prefactor_over_the_top_at_300_°C_per_s": "1.6e+14", "log10_rate_constant_per_s": {"rev-vdW-DF2": [10.1, 10.8, 11.4], "r²SCAN+rVV10": [8.4, 9.5, 10.2], "optB88-vdW": [10.0, 10.8, 11.3], "RPBE": [13.0, 13.1, 13.1], "range": [4.6, 3.6, 2.9], "range_without_RPBE": [1.7, 1.3, 1.2]}}, "from_the_gas": {"about": "Of an ideal gas that is trapped at every collision, and then either leaves or takes this step, on 15 sites a nm².", "collisions_per_site_and_s_at_10_Pa": [5200.0, 4700.0, 4400.0], "log10_chance_per_collision": {"rev-vdW-DF2": [0.0, 0.0, 0.0], "r²SCAN+rVV10": [0.0, 0.0, 0.0], "optB88-vdW": [0.0, 0.0, 0.0], "RPBE": [-0.1, -0.8, -1.6], "range": [0.1, 0.8, 1.6], "range_without_RPBE": [0.0, 0.0, 0.0]}}}, "in_rev-vdW-DF2": {"apart": {"Cu(P(CH3)3)(acac)*": "Cu to 3 Al; O to 1 Al (×2); C to 1 Al"}, "along_the_path": {"before": {"eV_against_the_top_on_the_structures_mesh": -0.36, "parting_Cu1–P20_Å": 2.26, "bonded": "Cu to 4 Al; O to 1 Al"}, "top": {"eV_against_the_top_on_the_structures_mesh": 0.0, "parting_Cu1–P20_Å": 2.73, "bonded": "Cu to 4 Al; O to 1 Al; P to 1 Al"}, "after": {"eV_against_the_top_on_the_structures_mesh": -0.14, "parting_Cu1–P20_Å": 3.43, "bonded": "Cu to 4 Al; O to 1 Al; P to 1 Al"}}, "at_the_top": {"bonds_to_the_slab_Å": {"Cu1–Al(l)": [2.41, 2.42, 2.51, 2.54], "O15–Al(l)": [1.8], "P20–Al(l)": [2.67]}, "own_bonds_Å": {"C2–C6": 1.51, "Cu1–O7": 2.0, "C6–O7": 1.27, "C6–C8": 1.43, "C8–C10": 1.39, "C10–C11": 1.5, "C10–O15": 1.31, "Cu1–P20": 2.73, "C16–P20": 1.83, "P20–C21": 1.85, "P20–C25": 1.83}, "bader_charge_e": -1.72, "bader_charges_e": {"Cu1": -0.83, "C2": -0.01, "C6": 0.82, "O7": -1.15, "C8": -0.05, "C10": 0.69, "C11": 0.01, "O15": -1.36, "C16": -0.53, "P20": 1.28, "C21": -0.5, "C25": -0.53}, "work_function_eV": {"the_layer_alone": 4.29, "with_it": 3.39}, "wavenumbers_cm-1": "61i 55i 29 47 54 55 69 84 99 106 116 122 128 131 143 161 174 178 183 185 234 238 248 263 299 337 357 453 490 536 614 627 632 687 712 777 785 817 819 910 917 927 931 937 995 998 1008 1013 1183 1230 1260 1261 1283 1333 1342 1370 1387 1396 1398 1400 1402 1408 1412 1419 1421 1433 1493 1555 2912 2924 2930 2931 2938 2976 2988 3014 3017 3019 3022 3023 3024 3043 3050 3092", "structure_Å": "Cu1 0.00 0.00 4.04; C2 -2.89 0.29 5.94; H3 -3.94 0.57 5.79; H4 -2.62 -0.52 5.24; H5 -2.79 -0.11 6.97; C6 -1.95 1.46 5.77; O7 -0.76 1.25 5.40; C8 -2.44 2.76 6.10; H9 -3.41 2.79 6.61; C10 -1.87 3.98 5.80; C11 -2.51 5.26 6.26; H12 -3.39 5.09 6.88; H13 -2.80 5.86 5.37; H14 -1.77 5.86 6.82; O15 -0.78 4.13 5.08; C16 2.92 -2.58 5.46; H17 3.35 -2.71 6.46; H18 2.09 -3.29 5.32; H19 3.68 -2.78 4.70; P20 2.27 -0.88 5.27; C21 1.25 -0.72 6.80; H22 1.87 -0.99 7.67; H23 0.39 -1.40 6.74; H24 0.88 0.30 6.90; C25 3.68 0.22 5.68; H26 4.07 -0.01 6.68; H27 4.48 0.11 4.93; H28 3.33 1.27 5.66; Al(l) -0.83 -2.11 2.97; Al(l) 1.86 -0.65 2.64; Al(l) -1.20 0.36 1.97; Al(l) 0.72 2.02 2.68; Al(l) -0.48 4.50 3.35"}}, "notes": ["Cu(P(CH3)3)(acac)* is bound differently on the clean face (Cu to 3 Al; O to 1 Al; C to 1 Al; O to 2 Al), so the two faces' values are of unlike states.", "On the clean face, the Cu–P distance is already 3.07 Å in the minimum before the saddle, which is past what counts as a bond.", "Where a top lies below the reactants or the products, the barrier is only the rise to the higher of those."], "doubts": ["Some of these results are doubtful; see the notes after them."], "notes_on_the_results": {"doubts": ["In rev-vdW-DF2 1 of 4 starts of Cu(P(CH3)3)(acac)* didn't stay as they were. The lowest of those became Cu(P(CH3)3)* + acac*, 0.68 eV below the given state, which may be short-lived."]}, "run_times": ["a search for a fragment's layers with the learned potential PET-MAD (140 atoms): 4,751 s on 16 vCPUs (AMD EPYC).", "anneals by molecular dynamics, and relaxations with a learned potential, and not DFT (139 atoms): 157 s on one shared H100.", "relaxations with a learned potential, and not DFT (139 atoms): 3 s on one shared H100.", "rev-vdW-DF2 relaxation of a slab in our DFT code, 4 runs (139 atoms): 76 to 296 s each on 16 vCPUs (AMD EPYC, Intel Xeon).", "rev-vdW-DF2 single point on a slab in our DFT code, with a search for lower electronic states, 2 runs (139 atoms): 48 to 547 s each on 16 vCPUs (AMD EPYC, Intel Xeon).", "a search for a fragment's poses with the learned potential PET-MAD (167 atoms): 3,039 s on 16 vCPUs (AMD EPYC).", "a search for a step's saddles with the learned potential PET-MAD (167 atoms): 1,629 s on 16 vCPUs (Intel Xeon).", "rev-vdW-DF2 search for a saddle and its ends in our DFT code, with the learned potential PET-MAD choosing the steps (167 atoms): 3,353 s on 16 vCPUs (Intel Xeon).", "a run of our DFT code that needed more memory, 2 runs (139 to 167 atoms): 433 to 510 s each on 16 vCPUs (Intel Xeon).", "rev-vdW-DF2 single point on a slab in our DFT code, with a search for lower electronic states, 2 runs (139 to 167 atoms): 211 to 331 s each on 32 vCPUs (Intel Xeon).", "r²SCAN+rVV10 single point on a slab in our DFT code, with a search for lower electronic states, 2 runs (139 to 167 atoms): 231 to 388 s each on 16 vCPUs (AMD EPYC, Intel Xeon).", "optB88-vdW single point on a slab in our DFT code, with a search for lower electronic states, 2 runs (139 to 167 atoms): 80 to 131 s each on 16 vCPUs (AMD EPYC).", "RPBE single point on a slab in our DFT code, with a search for lower electronic states, 2 runs (139 to 167 atoms): 186 to 458 s each on 16 vCPUs (Intel Xeon).", "rev-vdW-DF2 force constants of an adsorbate by finite differences in our DFT code, 5 runs (167 atoms): 1,152 to 2,636 s each on 16 vCPUs (Intel Xeon)."]}